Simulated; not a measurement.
{"formula": "MgNbMn4", "space_group": "F-43m", "property": "plasma frequency and Fermi velocity", "method": {"name": "r²SCAN", "program": "The DFT code and BoltzTraP2 26.3.1", "known_error": "In our tests on 28 metals, its plasma frequencies missed the measured ones by 13% in the median and were mostly too high, most of all in the magnets Fe and FeSn, at 1.7 and 2.6 times the measured."}, "notes": ["BoltzTraP2 interpolated the bands from 735 irreducible k-points. The sums over the Fermi surface are at 300 K, without spin–orbit coupling, averaged over magnetic domains. The plasma frequency is Drude's, unscreened. All electrons are taken to have one mean free path λ, which isn't calculated. Correlations that make electrons heavier are left out.", "These are the figures of the magnetic order that is given, and can change much with that order.", "The remaining notes are on the crystal's structure and ground state.", "r²SCAN can give a metal moments that are too large, or that the real one lacks, and can choose the wrong order."], "caution": "The crystal's structure or ground state is in some doubt; see the notes after the results.", "structure": {"cell": {"a": 7.04}, "sites": [["Mg", "4a", 0, 0, 0], ["Nb", "4c", 0.25, 0.25, 0.25], ["Mn", "16e", 0.6257, 0.6257, 0.6257]], "relaxed_in": "r²SCAN", "starting_structure": "a calculated one from the Alexandria database"}, "values": {"plasma_frequency_eV": 2.32, "rms_fermi_velocity_1e5_m_per_s": 2.33, "resistivity_times_mean_free_path_1e-16_ohm_m2": 23.2}, "ground_state": {"method": "r²SCAN", "program": "dft", "energy_above_hull_meV_per_atom": 109, "magnetic_order": "antiferromagnetic"}, "notes_on_the_results": {"notes": ["On their own k-mesh, these sums have 0.55 states per eV and atom at the Fermi level.", "The remaining notes are on the crystal's structure and ground state.", "In its magnetic order, a distortion strains the crystal by up to 0.5% and shifts atoms by up to 0.03 Å, which is averaged out in the structure that is given."]}, "run_times": {"this_property": ["r²SCAN single point with band energies, 8 runs (12 atoms, 490 k-points, spin-polarised): from 24 s (bands at 54 k-points) to 77 s (bands at 320 k-points) on 16 vCPUs (AMD EPYC), summing to 7.2 min.", "BoltzTraP2, band interpolation and Boltzmann transport, 4 runs (12 atoms, 12 bands): from 4 s (280 irreducible k-points) to 8 s (735 irreducible k-points) on 4 vCPUs (AMD EPYC), summing to 22 s.", "Together these used 1.9 vCPU-hours."]}}